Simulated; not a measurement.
{"formula": "C5H3Cl2HgI2N", "space_group": "C2/c", "property": "relaxed structure and formation energy", "method": {"name": "r²SCAN+rVV10", "program": "dft", "known_error": "On molecular and organic crystals with hydrogen in our tests, none with a Hubbard U, it put 14 formation energies 0.1 eV per atom below their measured enthalpies, and made volumes 5% too small, on average. Its competing phases and elements may have used any of our builds. Put on one zero, their energies agreed within 0.13 meV per atom in nine of ten, but about one magnetic run in fifty ended in another state."}, "notes": ["The values with spin–orbit coupling rest on a further run, with no atom moved. All the others leave it out.", "The hull is built from a list of measured and predicted phases of these elements, in the same method. Most of those were relaxed by a learned potential and then loosely by DFT, which in a few left the potential's cell as it was.", "The formation energy leaves out zero-point energy, which matters with so much hydrogen.", "An organic compound can lie far above the hull and still keep, since its bonds change only over high barriers.", "The groups are judged by their atoms' distances, and leave out bonds to metals.", "A label such as C1 counts that element's sites, in the structure's order.", "The gap in r²SCAN+rVV10 is typically 20 to 30% too narrow, by our tests."], "values": {"formation_energy_eV_per_atom": -0.11, "energy_above_hull_meV_per_atom": 257, "cohesive_energy_eV_per_atom": 4.15, "band_gap_eV": 2.44, "gap_is_direct": false, "least_direct_gap_eV": 2.72, "density_g_per_cm3": 3.75, "volume_Å3_per_atom": 19.05, "magnetic_order": "none", "formation_energy_with_spin_orbit_eV_per_atom": -0.109, "band_gap_with_spin_orbit_eV": 2.34, "least_direct_gap_with_spin_orbit_eV": 2.6, "covalent_groups_of_non_metals_per_formula_unit": {"C5H3Cl2N": 1}, "dimensions_of_bonding": 1, "is_polar": false, "nearest_neighbours_Å": {"C–H": 1.08, "C–N": 1.33, "C–C": 1.39, "C–Cl": 1.72, "Hg–N": 2.52, "Hg–I": 2.66}, "neighbours": {"Hg": "1 N at 2.52 Å and 3 I (1 at 2.66, 1 at 2.67 and 1 at 3.24 Å) [HgNI₃, with angles of 92 to 161°; 1 more I at 3.62 Å]", "C1 and C4": "1 H at 1.09 Å, 1 N at 1.33 Å and 1 C at 1.39 Å (N–C–C 121°)", "C2 and C5": "2 C at 1.39 Å (120° apart) and 1 Cl at 1.72 Å", "C3": "1 H at 1.08 Å and 2 C at 1.39 Å (C–C–C 117°)", "N": "2 C at 1.33 Å (120° apart) and 1 Hg at 2.52 Å", "H1, H2 and H3": "1 C at 1.08 to 1.09 Å", "I1": "2 Hg at 2.67 and 3.24 Å (92° apart)", "I2": "1 Hg at 2.66 Å", "Cl1 and Cl2": "1 C at 1.72 Å"}, "shortest_distances_of_other_pairs_Å": {"Hg–C": 3.37}, "lowest_mixture_of_other_formulas": [{"formula": "C", "share_of_atoms": 0.357}, {"formula": "NH4Cl", "space_group": "P-43m", "share_of_atoms": 0.321, "formation_energy_eV_per_atom": -0.706, "structure_is_from": "the Materials Project"}, {"formula": "HgCl2", "space_group": "Pnma", "share_of_atoms": 0.134, "formation_energy_eV_per_atom": -0.845, "structure_is_from": "the Materials Project"}, {"formula": "I2", "share_of_atoms": 0.089}, {"formula": "HgI2", "space_group": "Cmc2_1", "share_of_atoms": 0.08, "formation_energy_eV_per_atom": -0.332, "structure_is_from": "the Materials Project"}, {"formula": "N2", "space_group": "P4_2/mnm", "share_of_atoms": 0.018, "formation_energy_eV_per_atom": -0.047, "structure_is_from": "the Materials Project"}], "energy_above_that_mixture_meV_per_atom": 257}, "measured": ["Measured at 110 K: a = 30.270 Å, b = 4.266 Å, c = 18.671 Å and β = 115.47° (Hu et al., CrystEngComm, 2007; COD 7202784). The relaxed volume is 2.0% smaller. In the measured cell, the relaxed fractional coordinates put every atom but H within 0.16 Å of its measured place, and every H within 0.21 Å. A measured place of H is often rough, above all where it was found with X-rays, which hardly see H and put it too near the atom that it is bonded to.", "Measured: volume 19.44 Å³/atom (110 K, diffraction)."], "structure": {"cell": {"a": 29.862, "b": 4.262, "c": 18.476, "beta": 114.86}, "sites": [["Hg", "8f", 0.1057, 0.1071, 0.4778], ["C", "8f", 0.0954, 0.0607, 0.1503], ["C", "8f", 0.1067, 0.0766, 0.2313], ["C", "8f", 0.1486, 0.0706, 0.7863], ["C", "8f", 0.1638, 0.2489, 0.675], ["C", "8f", 0.1774, 0.2351, 0.7567], ["N", "8f", 0.1237, 0.1006, 0.6239], ["H", "8f", 0.0632, 0.1785, 0.1062], ["H", "8f", 0.1586, 0.0577, 0.8497], ["H", "8f", 0.1855, 0.3796, 0.6505], ["I", "8f", 0.0307, 0.2993, 0.9234], ["I", "8f", 0.1837, 0.4413, 0.4898], ["Cl", "8f", 0.0682, 0.2781, 0.263], ["Cl", "8f", 0.2304, 0.4222, 0.8209]], "relaxed_in": "r²SCAN+rVV10", "before_relaxation": {"source": "a measured one from the Crystallography Open Database", "space_group": "C2/c", "cell": {"a": 30.27, "b": 4.266, "c": 18.671, "beta": 115.47}, "sites": [["Hg", "8f", 0.106, 0.0941, 0.4809], ["C", "8f", 0.0942, 0.0519, 0.1516], ["C", "8f", 0.1049, 0.0559, 0.2308], ["C", "8f", 0.1465, 0.0848, 0.7867], ["C", "8f", 0.1636, 0.2405, 0.6779], ["C", "8f", 0.1759, 0.2378, 0.7572], ["N", "8f", 0.1233, 0.1006, 0.6246], ["H", "8f", 0.0649, 0.1611, 0.1139], ["H", "8f", 0.1549, 0.0775, 0.8436], ["H", "8f", 0.1851, 0.3496, 0.6591], ["I", "8f", 0.033, 0.3116, 0.9282], ["I", "8f", 0.1833, 0.4055, 0.491], ["Cl", "8f", 0.0654, 0.2503, 0.2617], ["Cl", "8f", 0.229, 0.4215, 0.8227]]}}, "notes_on_the_results": {"notes": ["DFT reaches this structure both by itself and after a learned potential has taken the relaxation's first steps. No distortion of lower symmetry was looked for, except any that an order of spins or orbitals brings, so the crystal may be unstable against one.", "Through its 1 N and 3 I, Hg shares corners with 2 Hg (Hg–I–Hg 92°). That count leaves out C and Cl.", "The strongest bonds, judged by their lengths, form chains, and the shortest contact between those is H–Cl at 3.05 Å. Between atoms other than H it is C–Cl at 3.43 Å.", "The formation energy is relative to solid Hg, graphite, N₂ molecules, H₂ molecules, solid I₂ and Cl₂ molecules.", "No moments survive from a start with parallel spins.", "The band gap is indirect, from Γ to the zone-boundary point k = (0.5, 0.5, −0.5). The least direct gap lies at the zone-boundary point k = (0.5, 0.5, −0.5). Here k is in the reciprocal axes of the conventional cell."]}, "run_times": {"relaxation_and_ground_state": ["The learned potential PET-MAD, first guess at the structure, which DFT may not use (56 atoms): 24 s on 4 vCPUs (AMD EPYC).", "r²SCAN+rVV10 single point, 3 runs (56 atoms, 12 k-points): from 14 s to 25 s (spin-polarised) on 16 vCPUs (AMD EPYC), summing to 59 s.", "r²SCAN+rVV10 relaxation, 3 runs (56 atoms): from 28 s (45 k-points, 2 steps) to 68 s (12 k-points, 13 steps) on 16 vCPUs (AMD EPYC), summing to 2.2 min.", "r²SCAN+rVV10 single point with band energies, 2 runs (56 atoms, 12 k-points): 33 s (bands at 20 k-points) and 37 s (bands at 34 k-points) on 16 vCPUs (AMD EPYC).", "r²SCAN+rVV10+SOC single point with band energies (56 atoms, 12 k-points, bands at 10 k-points): 44 s on 16 vCPUs (AMD EPYC).", "Together these used 83 vCPU-minutes."]}}